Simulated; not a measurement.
{"subject": "Diffusion of one H adatom on bare tetragonal W₂N(001), of the β-Mo₂N type", "series": ["Adatoms on bare tetragonal W₂N(001), of the β-Mo₂N type, in which the adatom changes", "H adatoms on bare faces of compounds and semiconductors, in which the substrate changes"], "substrate": "The cell has W₆₄N₃₂ and one adatom, in 12.10 × 12.10 Å at 90°, and is 21.8 Å high. The slab was cut from the bulk crystal, with 4 atomic layers. The lowest 2 are held at the bulk's places. The best arrangements from annealing with the learned potential PET-MAD-S were at most 0.01 eV lower in DFT. Its lattice constants are r²SCAN+rVV10's. This ordered crystal is a model of the cubic phase, whose N atoms are disordered. So a structure in which the slab's atoms have moved far can count some of that gain as binding. The clean slab was relaxed in each semilocal method, also from one random shake, which found nothing lower by over 0.02 eV.", "method": {"rev-vdW-DF2": "Plane-wave PAW in the DFT code, with a cutoff of 510 eV (the middle of a smooth one), 3 × 3 k-points centred on Γ, Gaussian smearing of 0.15 eV extrapolated to zero, and a dipole correction. Sites and saddles were run without spin, unless a test of each found a lower magnetic state. Each site and saddle is converged to 0.03 eV/Å on DFT's own forces, and each saddle's DFT curvature along its path is negative or nearly zero, unless a doubt says otherwise. Forces had an SCF tolerance of 1e-6 eV an atom, which is looser than the default. Each energy had the default, and the program's search for lower electronic states. In a magnetic slab that search keeps the order of the slab's moments.", "r²SCAN+rVV10": "Converged in the same way in the same cell, with a cutoff of 510 eV. Its points began at rev-vdW-DF2's, and it had no search of its own for other sites or paths.", "RPBE": "Converged in the same way in the same cell, with a cutoff of 510 eV. Its points began at rev-vdW-DF2's, and it had no search of its own for other sites or paths.", "search": "The learned potential PET-MAD-S v1.6.0 and then PET-OMAD-S v1.0.0, corrected to this case's 26 rev-vdW-DF2 points, proposed the structures. From 9 unlike places it found 4 sites and traced 4 paths between sites. Exchange with the surface's atoms isn't covered. Every energy here is DFT's, but which sites a saddle joins, and the stability of each point in other directions, rest on that corrected potential.", "left_out": "The energies have no zero-point or thermal part, and no spin–orbit coupling. The cell is neutral, and the surface has no defects but those named."}, "known_errors": ["Against 87 measured barriers on flat faces, mostly of metals, r²SCAN+rVV10's median error is 26% (0.08 eV), more often too high than too low, which misses our mark of 20%. Between cases that share an adatom or a substrate and differ by over 0.1 eV, it has the right order in 169 of 186 pairs, with a mean error of 47% of the mean difference. The measurements have errors too, and those of different laboratories sometimes differ severalfold. Only 9 of them aren't on metals (Ge(001), Si(001), TiO2(110), graphene), and there the median error is 31% (0.09 eV), or 26% in PBEsol.", "Against 26 measured adsorption energies of metal atoms, nearly all on metals, r²SCAN+rVV10's median error is 26% (0.53 eV; always guessing the measured median gives 15%), and it binds too strongly in 21. That misses our mark of 10%.", "A harder search from other starts, begun on another potential, was made for 19 random cases of this sort (4 slower ones, on the less symmetric faces above all, had not ended, and may do worse). It changed 1 of 18 barriers by over 0.03 eV (+0.12 eV), and 3 more had a value in only one of the searches. Rearranged structures are only met by chance, and it met one over 0.1 eV below the usual search's lowest in 4 of those cases. In one its lowest site was 0.1 eV (3%) lower.", "Thicker or wider slabs of this sort weren't tried with an adatom."], "meanings": "An adsorption energy is from the clean slab and the free atom, and is negative where the atom binds. A barrier for hopping is the highest saddle on the lowest route that was found from the adatom's lowest site to a copy of it, less that site's energy. A structure counts as rearranged, and not as a site, if an atom of the slab has left its place, or if the adatom lies over 2 Å below where it would touch the slab from above (by covalent radii).", "doubts": ["Some of these results are doubtful; see the notes after them."], "energies_eV": {"barrier for hopping, in the easiest direction": {"rev-vdW-DF2": 0.332, "r²SCAN+rVV10": 0.367, "RPBE": 0.425}, "adsorption energy": {"rev-vdW-DF2": -3.029, "r²SCAN+rVV10": -3.079, "RPBE": -2.829}}, "agreement_between_methods": ["The barrier for hopping spans 0.093 eV among these 3 methods, or 25% of their mean size.", "The adsorption energy spans 0.250 eV among these 3 methods, or 8% of their mean size.", "They agree on the sign of each energy that more than one of them gives."], "rates_per_second": {"about": "At 25, 100, 250 and 400 °C, for crossing one copy of that saddle from the site that its barrier counts from, by transition-state theory with no tunnelling or recrossing. Every method takes rev-vdW-DF2's prefactors, which treat the adatom alone, on a held slab, as a quantum harmonic oscillator. The prefactors haven't been checked against measurements, and an error of 0.1 eV in a barrier changes a rate 49-fold at 25 °C and 5.6-fold at 400 °C.", "hopping, in the easiest direction": {"prefactor": "4.7e13, 3.6e13, 2.8e13, 2.4e13 (from vibrations of 14.4, 19.4 and 54.7 THz at the site, and 18.8 and 43.2 THz across the saddle)", "rev-vdW-DF2": "1.2e8, 1.2e9, 1.7e10, 7.9e10", "r²SCAN+rVV10": "3.0e7, 4.0e8, 8.0e9, 4.3e10", "RPBE": "3.1e6, 6.6e7, 2.2e9, 1.6e10", "fastest_over_slowest": "37, 18, 7.9, 5"}}, "routes_in_rev-vdW-DF2": {"barrier for hopping, in the easiest direction": "Routes of this height span the whole plane. On the corrected potential one of them has 3 moves, of 1.7, 1.4 and 1.7 Å, and advances by (-3.0, 3.0) Å."}, "sites_and_saddles_in_rev-vdW-DF2": {"lowest site": {"nearest_neighbours_A": "1 W at 1.75", "height_over_the_clean_slab's_outermost_atom_A": 1.59, "most_displaced_atom_of_the_slab": "W, by 0.10 Å", "adatom's_Bader_charge_e": -0.4, "adatom's_Hirshfeld_moment_muB": 0.0, "change_in_the_work_function_eV": 0.13, "atoms_around_the_adatom_A": "H 0.00 0.00 0.00; W 0.00 0.00 -1.75; N -1.53 -1.53 -1.63; N 1.53 1.53 -1.63; W -3.04 -0.02 -1.95; W -0.02 -3.04 -1.95; W 0.02 3.04 -1.95; W 3.04 0.02 -1.95; N 0.00 0.00 -3.95; W -1.50 1.50 -3.58; W 1.50 -1.50 -3.58"}, "saddle of the hop": {"energy_over_the_lowest_site_eV": 0.332, "nearest_neighbours_A": "1 W at 1.84", "height_over_the_clean_slab's_outermost_atom_A": 1.16, "most_displaced_atom_of_the_slab": "N, by 0.14 Å", "adatom's_Bader_charge_e": -0.39, "adatom's_Hirshfeld_moment_muB": 0.0, "change_in_the_work_function_eV": 0.06, "adatom's_rough_share_of_the_motion_along_the_path": 0.92, "atoms_around_the_adatom_A": "H 0.00 0.00 0.00; W 0.42 1.02 -1.47; W 0.42 -1.84 -1.41; N 2.06 -0.40 -1.28; N -1.05 2.65 -1.17; W -2.58 1.16 -1.43; W -1.05 -0.36 -3.19; W -2.58 -1.91 -1.53; N -1.04 -3.40 -1.14; N 0.47 -1.89 -3.44; W 1.99 -0.37 -3.43; W 3.53 1.17 -1.43"}, "other site 1": {"energy_over_the_lowest_site_eV": 0.032, "nearest_neighbours_A": "1 W at 1.74", "height_over_the_clean_slab's_outermost_atom_A": 1.43, "most_displaced_atom_of_the_slab": "N, by 0.05 Å", "adatom's_Bader_charge_e": -0.37, "adatom's_Hirshfeld_moment_muB": 0.0, "change_in_the_work_function_eV": 0.09, "atoms_around_the_adatom_A": "H 0.00 0.00 0.00; W 0.00 0.00 -1.74; N -1.54 1.53 -1.47; N 1.53 -1.54 -1.47; W -0.01 3.04 -1.69; W 3.04 -0.01 -1.69; W -3.05 0.00 -1.69; W 0.00 -3.05 -1.69; W 1.52 1.52 -3.45; W -1.53 -1.53 -3.45"}, "other site 2": {"energy_over_the_lowest_site_eV": 0.265, "nearest_neighbours_A": "1 W at 1.92, 1 W at 2.02", "height_over_the_clean_slab's_outermost_atom_A": 1.0, "most_displaced_atom_of_the_slab": "N, by 0.18 Å", "adatom's_Bader_charge_e": -0.41, "adatom's_Hirshfeld_moment_muB": 0.0, "change_in_the_work_function_eV": 0.05, "atoms_around_the_adatom_A": "H 0.00 0.00 0.00; W -1.41 0.44 -1.23; W 1.44 0.48 -1.32; N 0.01 2.13 -1.16; W 0.04 -1.00 -3.04; W 1.57 -2.52 -1.27; W -1.50 -2.53 -1.37; N -3.01 -0.99 -0.99; N 3.06 -0.99 -1.00; N -1.48 0.53 -3.28; W 0.03 2.04 -3.28; W -1.49 3.56 -1.37; N 0.03 -4.01 -1.01; W 1.60 3.60 -1.27"}}, "clean_surface": {"work_function_eV": {"rev-vdW-DF2": 4.22, "r²SCAN+rVV10": 3.87, "RPBE": 3.7}, "top_layer's_d_band_centre_from_the_Fermi_level_eV": {"rev-vdW-DF2": {"W": -0.22}}, "largest_Hirshfeld_moment_of_an_atom_muB": {"rev-vdW-DF2": 0.0, "r²SCAN+rVV10": 0.42, "RPBE": 0.0}}, "free_atom": {"moment_muB": {"rev-vdW-DF2": 1.0, "r²SCAN+rVV10": 1.0, "RPBE": 1.0}}, "notes_on_the_results": {"doubts": ["The clean slab is magnetic in r²SCAN+rVV10 (up to 0.42 μB on an atom), but not in rev-vdW-DF2 and RPBE. That magnetism may be an error of the functional, which its values then carry."]}, "run_times": ["r²SCAN+rVV10 relaxation of a clean slab (96 atoms): 4,241 s on 16 vCPUs (AMD EPYC).", "rev-vdW-DF2 relaxation of a clean slab, 2 runs (96 atoms): 83 to 609 s each on 16 vCPUs (AMD EPYC).", "search for sites and paths on the learned potential PET-MAD-S v1.6.0 (97 atoms): 576 s on 8 vCPUs (AMD EPYC).", "rev-vdW-DF2 single points that steer the search in the DFT code, 4 runs (97 atoms): 148 to 346 s each on 16 vCPUs (AMD EPYC, AMD EPYC 9755, Intel Xeon).", "search for sites and paths on the learned potential PET-OMAD-S v1.0.0, corrected to the DFT points so far, 4 runs (97 atoms): 196 to 245 s each on 8 vCPUs (AMD EPYC, Intel Xeon).", "rev-vdW-DF2 points that settle a minimum, and its search for lower states, in the DFT code, 3 runs (97 atoms): 590 to 1,061 s each on 16 vCPUs (AMD EPYC, Intel Xeon 6975P-C).", "rev-vdW-DF2 points that settle a saddle, and its search for lower states, in the DFT code, 2 runs (97 atoms): 685 to 733 s each on 16 vCPUs (Intel Xeon).", "rev-vdW-DF2 single point of a clean slab, with the search for lower states, in the DFT code (96 atoms): 494 s on 16 vCPUs (AMD EPYC).", "rev-vdW-DF2 states of a free atom in the DFT code (1 atoms): 23 s on 8 vCPUs (AMD EPYC).", "rev-vdW-DF2 single points for the adatom's vibrations in the DFT code, 2 runs (97 atoms): 313 to 443 s each on 16 vCPUs (AMD EPYC, Intel Xeon).", "r²SCAN+rVV10 single point of a clean slab, with the search for lower states, in the DFT code (96 atoms): 2,862 s on 16 vCPUs (AMD EPYC).", "r²SCAN+rVV10 states of a free atom in the DFT code (1 atoms): 43 s on 8 vCPUs (AMD EPYC).", "r²SCAN+rVV10 points that settle a minimum, and its search for lower states, in the DFT code, 3 runs (97 atoms): 1,171 to 2,233 s each on 32 vCPUs (AMD EPYC).", "r²SCAN+rVV10 points that settle a saddle, and its search for lower states, in the DFT code, 2 runs (97 atoms): 2,942 to 8,526 s each on 32 vCPUs (Intel Xeon).", "RPBE relaxation of a clean slab, 2 runs (96 atoms): 103 to 472 s each on 16 vCPUs (AMD EPYC).", "RPBE single point of a clean slab, with the search for lower states, in the DFT code (96 atoms): 574 s on 16 vCPUs (AMD EPYC).", "RPBE states of a free atom in the DFT code (1 atoms): 10 s on 8 vCPUs (AMD EPYC).", "RPBE points that settle a minimum, and its search for lower states, in the DFT code, 3 runs (97 atoms): 607 to 1,171 s each on 16 vCPUs (AMD EPYC, Intel Xeon 6975P-C).", "RPBE points that settle a saddle, and its search for lower states, in the DFT code, 2 runs (97 atoms): 799 to 1,027 s each on 16 vCPUs (Intel Xeon, Intel Xeon 6975P-C)."]}